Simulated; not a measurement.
{"series": "Cu adatoms on Si(100), with different endings", "what_changes": "the surface's ending", "about": "These values are gathered from the members' own records, and the series may have further members that aren't given here. A pair of members is compared in the methods that have both. The methods disagree on it if two put it in opposite orders, each by more than any stated margin, and it's otherwise too close to tell if one is within that margin. Signs are counted likewise. A percentage is null where the mean size is within the margin. Agreement between methods doesn't show that they're right.", "quantities": [{"quantity": "adsorption energy, in eV", "methods_and_checks": ["Plane-wave PAW in the DFT code. Sites and paths were searched on a learned potential that was corrected to each member's first method, and were converged in every semilocal one, while any hybrid's values are single points. An adsorption energy is from the clean slab and the free atom, and is negative where the atom binds. Against 26 measured adsorption energies of metal atoms, nearly all on metals, r²SCAN+rVV10's median error is 26% (0.53 eV; always guessing the measured median gives 15%), and it binds too strongly in 21. That misses our mark of 10%."], "members": [{"member": "Si(100)-(2×1), with one Cl on each dimer atom", "note": "Its own record lists a doubt, and the adatom is only metastable on the surface. A rearranged structure has an adsorption energy of -2.33 eV in r²SCAN+rVV10.", "r²SCAN+rVV10": -2.216, "rev-vdW-DF2": -1.755, "PBEsol": -2.496, "HSE06+D3(BJ)": -1.792}, {"member": "Si(100)-(2×1), with one H on each dimer atom", "note": "Its own record lists a doubt, and the adatom is only metastable on the surface. A rearranged structure has an adsorption energy of -2.24 eV in r²SCAN+rVV10. The search's lowest site opens no bond of the surface's caps. A separate start, with the atom inside one of the surface's bonds to H, ended with one Si–H bond open, 0.68 eV higher in r²SCAN+rVV10. That is only a local minimum, and other such structures, which can be far lower, weren't sought.", "r²SCAN+rVV10": -1.797, "rev-vdW-DF2": -1.771, "PBEsol": -2.131, "HSE06+D3(BJ)": -1.191}, {"member": "Si(100)-(2×1), with one OH and one H on each dimer, and every OH on the same side of the row", "note": "Its own record lists a doubt, and the adatom is only metastable on the surface. A rearranged structure has an adsorption energy of -2.33 eV in r²SCAN+rVV10. The search's lowest site opens no bond of the surface's caps. A separate start, with the atom inside one of the surface's bonds to H, ended with one O–H bond open, 0.56 eV higher in r²SCAN+rVV10. That is only a local minimum, and the search itself converged a lower one with such a bond open, 0.12 eV above its lowest site.", "r²SCAN+rVV10": -1.993, "rev-vdW-DF2": -1.649, "PBEsol": -2.33, "HSE06+D3(BJ)": -1.333}, {"member": "bare Si(100), with buckled dimers (p(2×2))", "note": "Its own record lists a doubt, and the adatom is only metastable on the surface. A rearranged structure has an adsorption energy of -3.73 eV in r²SCAN+rVV10.", "r²SCAN+rVV10": -3.434, "rev-vdW-DF2": -2.877, "PBEsol": -3.468, "HSE06+D3(BJ)": -2.86}], "agreement": {"margin": 0.02, "all methods": {"on_each_member's_sign": {"agree": 4, "disagree": 0}, "on_each_pair's_order": {"agree": 4, "disagree": 1, "too_close_to_tell": 1}}, "rev-vdW-DF2 against r²SCAN+rVV10": {"on_each_member's_sign": {"agree": 4, "disagree": 0}, "on_each_pair's_order": {"agree": 4, "disagree": 1, "too_close_to_tell": 1}, "mean_difference": 0.347, "mean_absolute_difference_as_percent_of_the_mean_size": 14.7, "mean_absolute_difference_in_changes_between_members_as_percent_of_their_mean_size": 33.3}, "PBEsol against r²SCAN+rVV10": {"on_each_member's_sign": {"agree": 4, "disagree": 0}, "on_each_pair's_order": {"agree": 6, "disagree": 0}, "mean_difference": -0.246, "mean_absolute_difference_as_percent_of_the_mean_size": 10.4, "mean_absolute_difference_in_changes_between_members_as_percent_of_their_mean_size": 18.8}, "HSE06+D3(BJ) against r²SCAN+rVV10": {"on_each_member's_sign": {"agree": 4, "disagree": 0}, "on_each_pair's_order": {"agree": 6, "disagree": 0}, "mean_difference": 0.566, "mean_absolute_difference_as_percent_of_the_mean_size": 24.0, "mean_absolute_difference_in_changes_between_members_as_percent_of_their_mean_size": 14.4}}}]}